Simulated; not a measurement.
{"formula": "Cs2HgI2F2", "space_group": "I4/mmm", "property": "band gap", "method": {"name": "HSE06, without phonons or spin–orbit coupling, but for the values that name the coupling", "program": "dft", "known_error": "In our tests on 150 semiconductors to which it gave 1 to 4 eV, HSE06 missed the measured gap by 0.3 eV on average, and was up to about 1 eV too narrow in ionic ones."}, "notes": ["The change that spin–orbit coupling makes to the gap is from HSE06 made self-consistent with it.", "In our tests on 16 gaps under 4 eV, HSE06 with the coupling was 0.2 eV narrower than measured on average, and it can be 1 eV narrower in an ionic crystal.", "Coordinates of k are in the reciprocal axes of the conventional cell."], "caution": "The crystal's structure or ground state is in some doubt; see the notes after the results.", "structure": {"cell": {"a": 5.104, "c": 16.925}, "sites": [["Cs", "4e", 0, 0, 0.3941], ["Hg", "2a", 0, 0, 0], ["I", "4e", 0, 0, 0.1632], ["F", "4c", 0, 0.5, 0]], "relaxed_in": "r²SCAN+rVV10", "starting_structure": "a calculated one from the Alexandria database"}, "values": {"band_gap_eV": 3.13, "gap_type": "indirect", "valence_top_at": "zone-boundary point k = (0.5, 0.5, 0.5)", "conduction_bottom_at": "Γ", "least_direct_gap_eV": 3.27, "least_direct_gap_at": "Γ", "band_gap_with_spin_orbit_eV": 2.8, "least_direct_gap_with_spin_orbit_eV": 2.94}, "ground_state": {"method": "r²SCAN+rVV10", "program": "dft", "energy_above_hull_meV_per_atom": 19, "band_gap_eV": 2.32, "band_gap_with_spin_orbit_eV": 2.11, "magnetic_order": "none"}, "notes_on_the_results": {"notes": ["The remaining notes are on the crystal's structure and ground state.", "The crystal lies 19 meV per atom above another structure of this formula, one from our own calculations in space group P2_1/m."]}, "run_times": {"this_property": ["HSE06 single point with band energies, 2 runs (7 atoms): 6 s (25 k-points, bands at 2 k-points) and 19 s (75 k-points, bands at 4 k-points) on 16 vCPUs.", "HSE06+SOC single point with band energies (7 atoms, 25 k-points, bands at 2 k-points): 41 s on 16 vCPUs (Intel Xeon).", "Together these used 18 vCPU-minutes."]}}